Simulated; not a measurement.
{"formula": "TaPdCu", "space_group": "P-6m2", "property": "Bader charges", "method": {"name": "r²SCAN, with Bader's analysis of the density", "program": "our DFT code", "known_error": "In our tests on over 100 crystals, our DFT code's and VASP's mean charges of an element differed by 0.01 e in the median, and by about 0.3 e at most, in perchlorates, where our DFT code's match a calculation with all the electrons."}, "notes": ["A Bader charge is not an oxidation state: in a salt it's usually smaller, and in an alloy it also counts how the atoms share the space.", "Our own script averages the atoms' charges, and gives any maximum of the density on a bond between two like atoms of a non-metal or metalloid to those atoms.", "Electrons between the atoms, as in an electride, count as an atom's unless the density has a maximum there.", "The values leave out spin–orbit coupling."], "values": {"mean_charges_e": {"Ta": 1.13, "Pd": -0.85, "Cu": -0.27}, "mean_basin_volumes_Å3": {"Ta": 14.3, "Pd": 16.8, "Cu": 12.8}}, "structure": {"cell": {"a": 4.337, "c": 2.694}, "sites": [["Ta", "1a", 0, 0, 0], ["Pd", "1d", "1/3", "2/3", 0.5], ["Cu", "1f", "2/3", "1/3", 0.5]], "relaxed_in": "r²SCAN", "starting_structure": "a calculated one from the Alexandria database"}, "ground_state": {"method": "r²SCAN", "program": "our DFT code", "energy_above_hull_meV_per_atom": 94, "magnetic_order": "none"}, "run_times": {"this_property": ["Our DFT code, r²SCAN single point with Bader charges (3 atoms, 5,625 k-points): 17 s on 4 vCPUs (AMD EPYC)."]}}